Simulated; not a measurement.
{"formula": "Sr3CaRhO6", "space_group": "R-3c", "property": "electric field gradients and quadrupole couplings", "method": {"name": "r²SCAN", "program": "dft", "known_error": "In our tests on 74 crystals, none a known magnet or with a U, 83 quadrupole couplings lay typically 10% from the measured ones, but small ones can be far off, and in four salts with nearly degenerate d orbitals Fe's Mössbauer splittings were mostly 1.6 to 3 times too large."}, "notes": ["The gradients are for atoms at rest. Vzz is the tensor's principal value of largest size. A coupling is the size of eQVzz/h, for the isotope's tabulated quadrupole moment Q (Stone, IAEA, INDC(NDS)-0833, 2021).", "The remaining notes are on the crystal's structure and ground state.", "r²SCAN can choose the wrong magnetic order, or give one to a crystal that really has none."], "caution": "The crystal's structure or ground state is in some doubt; see the notes after the results.", "values": {"sites": {"Sr": {"Vzz_1e21_V_per_m2": -6.22, "asymmetry": 0.52, "isotope": "87Sr", "quadrupole_coupling_size_MHz": 45.9, "highest_NQR_line_MHz": 7.48}, "Ca": {"Vzz_1e21_V_per_m2": -5.83, "asymmetry": 0.08, "isotope": "43Ca", "quadrupole_coupling_size_MHz": 5.75, "highest_NQR_line_MHz": 1.23}, "Rh": {"Vzz_1e21_V_per_m2": -16.8, "asymmetry": 0.2}, "O": {"Vzz_1e21_V_per_m2": 9.36, "asymmetry": 0.11, "Vzz_axis": "towards a neighbouring Rh", "isotope": "17O", "quadrupole_coupling_size_MHz": 5.79, "highest_NQR_line_MHz": 1.73}}}, "structure": {"cell": {"a": 9.716, "c": 11.435}, "sites": [["Sr", "18e", 0.3653, 0, 0.25], ["Ca", "6a", 0, 0, 0.25], ["Rh", "6b", 0, 0, 0], ["O", "36f", 0.0238, 0.1794, 0.395]], "relaxed_in": "r²SCAN", "starting_structure": "a calculated one from the Materials Cloud three-dimensional crystals database, as copied in the data set Massive Atomic Diversity"}, "ground_state": {"method": "r²SCAN", "program": "dft", "energy_above_hull_meV_per_atom": 0, "magnetic_order": "ferromagnetic"}, "notes_on_the_results": {"notes": ["By Löwdin's projections, O's p orbital along the axis of Vzz holds 1.50 electrons, and the two across it 1.73 each on average. These counts move charge from anions to cations, so they compare only between sites with like neighbours, and to about 0.03 electron. They can explain a change of tens of percent in a gradient, but no smaller one.", "The gradients are those of the magnetic state, whose order, uneven filling of the orbitals or slight distortion can give a site a gradient or an asymmetry that the structure's symmetry forbids. Where it makes a site's atoms differ, the largest is given. Vzz runs from +7.96 to +9.36 at O and from −6.22 to −5.27 at Sr. An NQR line leaves out the hyperfine field of that order, which would split it.", "The remaining notes are on the crystal's structure and ground state.", "A distortion to a lower symmetry strains the crystal by up to 0.8% and shifts atoms by up to 0.04 Å, which is averaged out in the structure that is given.", "Without a U, the gap in r²SCAN of a compound with moments on an open d shell can be several times too narrow.", "The ground state leaves out spin–orbit coupling, which is strong on Rh, and can change or remove the moments, and with them the order and any gap."]}, "run_times": {"this_property": ["r²SCAN single point with electric field gradients (22 atoms, 128 k-points, spin-polarised): 22 s on 16 vCPUs (AMD EPYC).", "r²SCAN single point (22 atoms, 128 k-points, spin-polarised): 65 s on 16 vCPUs (Intel Xeon).", "Together these used 23 vCPU-minutes."]}}